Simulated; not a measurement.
{"formula": "La8In2Bi", "space_group": "C2/m", "property": "electric field gradients and quadrupole couplings", "method": {"name": "r²SCAN", "program": "dft", "known_error": "In our tests on 74 crystals, 83 quadrupole couplings of various elements lay typically 10% from the measured ones, and within 25% four times in five, though small ones can be far off."}, "notes": ["The gradients are for atoms at rest. Vzz is the tensor's principal value of largest size. A coupling is the size of eQVzz/h, for the isotope's tabulated quadrupole moment Q (Stone, IAEA, INDC(NDS)-0833, 2021, and for Bi arXiv:2503.19488). A site's number counts its element's sites in the structure's order. The gradients are calculated with harder PAW data than usual, which can change the gradients at elements other than Bi by about a tenth.", "Spin–orbit coupling is left out, which can move the gradients at and beside In and Bi. In our tests it moved some heavy elements' by next to nothing, and Bi's in Bi₂Se₃ by over half."], "caution": "Some of these results are doubtful; see the notes after them.", "values": {"sites": {"La1": {"Vzz_1e21_V_per_m2": -11.4, "asymmetry": 0.41, "isotope": "139La", "quadrupole_coupling_size_MHz": 56.7, "highest_NQR_line_MHz": 11.9}, "La2": {"Vzz_1e21_V_per_m2": -12.8, "asymmetry": 0.6, "isotope": "139La", "quadrupole_coupling_size_MHz": 63.6, "highest_NQR_line_MHz": 13.1}, "La3": {"Vzz_1e21_V_per_m2": -8.82, "asymmetry": 0.44, "isotope": "139La", "quadrupole_coupling_size_MHz": 43.9, "highest_NQR_line_MHz": 9.23}, "La4": {"Vzz_1e21_V_per_m2": -11.8, "asymmetry": 0.43, "isotope": "139La", "quadrupole_coupling_size_MHz": 58.6, "highest_NQR_line_MHz": 12.3}, "In": {"Vzz_1e21_V_per_m2": 5.39, "asymmetry": 0.11, "isotope": "115In", "quadrupole_coupling_size_MHz": 101, "highest_NQR_line_MHz": 16.8}, "Bi": {"Vzz_1e21_V_per_m2": 9.47, "asymmetry": 0.91, "Vzz_axis": "along b", "isotope": "209Bi", "quadrupole_coupling_size_MHz": 96.6, "highest_NQR_line_MHz": 15.0}}}, "structure": {"cell": {"a": 18.308, "b": 5.055, "c": 8.492, "beta": 110.62}, "sites": [["La", "4i", 0.1003, 0, 0.4386], ["La", "4i", 0.1723, 0, 0.9233], ["La", "4i", 0.3446, 0, 0.761], ["La", "4i", 0.4456, 0, 0.2626], ["In", "4i", 0.2803, 0, 0.3304], ["Bi", "2a", 0, 0, 0]], "relaxed_in": "r²SCAN", "starting_structure": "a calculated one from the Alexandria database"}, "ground_state": {"method": "r²SCAN", "program": "dft", "energy_above_hull_meV_per_atom": 84, "magnetic_order": "none"}, "notes_on_the_results": {"notes": ["By Löwdin's projections, Bi's p orbital along the axis of Vzz holds 1.24 electrons, and the two across it 1.20 each on average. These counts move charge from anions to cations, so they compare only between sites with like neighbours, and to about 0.03 electron. In our tests an imbalance of under 0.2 electron followed the gradient poorly.", "At La1, La2, La3, La4 and In, a coarser mesh of k-points may change the gradient by up to a quarter, or by 0.04 × 10²¹ V/m² where it is small.", "Where the asymmetry is near 1, Vzz's sign and axis say little."]}, "run_times": {"this_property": ["r²SCAN single point with electric field gradients, 2 runs (11 atoms, 800 eV cutoff): 41 s (270 k-points) and 2.3 min (540 k-points) on 16 vCPUs.", "r²SCAN single point (11 atoms, 270 k-points): 24 s on 16 vCPUs (AMD EPYC).", "Together these used 54 vCPU-minutes."]}}